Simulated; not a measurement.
{"formula": "Ce3CdAlS7", "space_group": "P6_3", "property": "a calculation that gave no result", "of": {"calculation": "harmonic phonons", "settings": {"functional": "r2SCAN", "listed": true}}, "method": {"name": "harmonic phonons, for the crystal as relaxed in r²SCAN", "program": "dft"}, "notes": ["The remaining notes are on the crystal's structure and ground state.", "r²SCAN leaves the 4f electron of trivalent Ce at the Fermi level, which can make an insulator a metal. A partly filled 4f shell has several states in r²SCAN, and a calculation can end in one that is up to 0.1 eV per atom above the lowest.", "r²SCAN can choose the wrong magnetic order, or give one to a crystal that really has none."], "caution": "The crystal's structure or ground state is in some doubt; see the notes after the results.", "structure": {"cell": {"a": 10.148, "c": 6.204}, "sites": [["Ce", "6c", 0.142, 0.3783, 0], ["Cd", "2a", 0, 0, 0.2911], ["Al", "2b", "1/3", "2/3", 0.421], ["S", "2b", "1/3", "2/3", 0.782], ["S", "6c", 0.0985, 0.2502, 0.556], ["S", "6c", 0.1018, 0.5809, 0.2712]], "relaxed_in": "r²SCAN", "starting_structure": "a calculated one from the Materials Project"}, "ground_state": {"method": "r²SCAN", "program": "dft", "energy_above_hull_meV_per_atom": 20, "magnetic_order": "ferromagnetic", "kind_of_order_is_decided_in_this_method": false}, "notes_on_the_results": {"notes": ["It was stopped before it finished.", "The remaining notes are on the crystal's structure and ground state.", "The magnetic order is undecided, since the runs disagree on how the lowest states rank.", "Beside the open 4f shell of trivalent Ce, the gap in r²SCAN usually opens at the 4f levels, and one of this size was typically a third of HSE06's in our tests."]}, "run_times": {"this_calculation": ["r²SCAN single point, with its SCF unconverged, 200 runs (spin-polarised): from 16 min (24 atoms, 128 k-points) to 3.5 h (48 atoms, 64 k-points) on 16 vCPUs (AMD EPYC), summing to 317 h.", "r²SCAN single point (24 atoms, 128 k-points, spin-polarised): 14 min on 16 vCPUs (AMD EPYC).", "r²SCAN single point (24 atoms, 128 k-points, spin-polarised): 58 min on 32 vCPUs (AMD EPYC).", "PBEsol+U single point, with its SCF unconverged (24 atoms, 36 k-points, spin-polarised): 23 min on 4 vCPUs (AMD EPYC).", "PBEsol+U single point (24 atoms, 36 k-points, spin-polarised): 13 min on 16 vCPUs (AMD EPYC).", "PBEsol+U search for the lowest filling of the orbitals (24 atoms, 12 k-points, spin-polarised, light settings): 12 min on 4 vCPUs (AMD EPYC).", "Together these used 5106 vCPU-hours."]}}